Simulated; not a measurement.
{"conductor": "TaAs (TaAs type)", "space_group": "I4_1md (109)", "shape": "a free-standing (001) film whose faces are the two unlike sides of one cut, with the upper ending in Ta", "atoms_in_the_bare_cut's_repeat": "Ta4As4", "cover_on_the_upper_face": "O", "nominal_thickness_nm_at_r²SCAN's_lattice": 1.17, "series": ["The (001) films of TaAs (TaAs type) whose faces are the two unlike sides of one cut, with the upper ending in Ta, with O on the upper face", "Covers on the 1.17 nm (001) film of TaAs (TaAs type) whose faces are the two unlike sides of one cut, with the upper ending in Ta"], "about": "The ballistic conductance counts the channels that are open along the current, with the atoms at rest. It's the most that this perfect periodic structure could pass, with ideal contacts, and isn't a resistivity: a real line conducts far less once it's longer than a mean free path, and roughness can scatter its surface's states most.", "method": "Plane-wave PAW DFT in VASP, in r²SCAN, PBEsol, RPBE and PBEsol+SOC, at 450 eV, with the datasets O, As and Ta_pv, about 13 Å of vacuum and no dipole correction. The structure is r²SCAN's, and in PBEsol and RPBE it's scaled evenly to that method's own bulk volume, without being relaxed again. PBEsol+SOC adds spin–orbit coupling to PBEsol's converged potential, without further self-consistency. The self-consistent run, which gives the work function, has a Gaussian smearing of 0.06 eV, and k-points that span 60 Å or more. In its fixed potential we took the bands and their slopes at 718 k-points in r²SCAN, on a mesh that is 2 times as fine near the Fermi level. Our own script then continued each level linearly across its cell of that mesh, found the chemical potential at 300 K, and averaged the number of open channels over the electrons' energies. The bulk's values are calculated likewise, along the same direction, with our tests' finer mesh and shorter step, which may still leave them a few per cent too high. The nominal thickness is that of a layer that holds the conductor's atoms at the bulk's mean volume for an atom. The adsorption energy is over the bare film and half of a molecule of O2, at 0 K and with no zero-point energy, so a negative one binds. 1 fΩ m² is 10⁻¹⁵ Ω m², and one quantum is 77.5 µS.", "structure_found_by": "It's a flat cut through the crystal. It keeps r²SCAN's bulk lattice along its plane, in the shortest repeat. PBEsol relaxed all its atoms, both as cut and from a shaken start with no symmetry. The shaken one ended no lower, to within 5 meV, so r²SCAN then relaxed the other. Longer repeats and other packings weren't searched, so it needn't be the lowest form, and a real film might reconstruct or break up. One O atom in each repeat was then set on the upper face at 6 places in turn, and the whole film was shaken and relaxed in PBEsol. Those ended up to 0.70 eV apart, and r²SCAN relaxed the lowest, in any symmetry that it nearly had and that cost it no energy. Other coverages, other orders and starts beneath the face weren't tried. The cover has one atom in each repeat of the bare film, or 8.4 per nm². It's perfectly ordered, so it changes the bands but scatters nothing. Its atoms lie 3.4 Å apart, in rows that are 3.4 Å apart and run at 0° to [010] and 90° to [100]. r²SCAN's relaxation has 0.1 eV of smearing, and k-points that span 40 Å or more. With those it also tried a start with parallel moments and one with mixed signs. No moment of 0.1 μB stayed that lowers the cell by 3 meV, so the final runs start with no spin. The bare film, with which it's compared, is magnetic.", "tests": "Our sums gave free electrons' exact conductance within 1% in one, two and three dimensions, but they can miscount at a node or a small gap, usually upwards, unless the mesh there is very fine. Several metals' bulk conductances are within about 1% of those that a second code, our DFT code, gave by another method, and CoSi's and CuAl2's within 3%. A finer mesh moved most tested bulks' by at most about 1%. In seven films, of Cu, Ru, Mo, NiAl, MoP, CoSi and NbAs, a cutoff of 600 eV, 5 Å more vacuum, denser k-points or a finer mesh for the bands moved r²SCAN's conductance by at most 1.1%, its excess energy by 0.4% and its work function by 0.03 eV (0.7%). ", "lab_check": "The conductance hasn't been checked against measurements. The work functions missed our check, on 24 clean faces of ten elements, in films of 1.5 nm or more, against Derry, Kern and Worth's recommended values (as arXiv:1902.07811 quotes them). On average r²SCAN's were 0.28 eV (5.9%) off, PBEsol's 0.20 eV (4.2%) and RPBE's 0.41 eV (8.7%), mostly too low, where our mark was 5%. Their changes between faces were 38 to 43% off, against a mark of 35%, though about 89% had the right sign.", "doubts": ["Some of these results are doubtful; see the notes after them."], "results": {"r²SCAN": {"ballistic_conductance_along": {"[010]": {"in_quanta_of_2e2_over_h_per_nm_of_width": 4.49, "per_area_of_the_cross_section_per_fOhm_m2": 0.297, "the_bulk's_per_fOhm_m2": 0.0381, "over_the_bulk's": 7.8, "over_the_bare_film's": 1.27, "quanta_with_the_chemical_potential_shifted_by_eV": {"-0.2": 5.93, "-0.1": 5.24, "+0.1": 3.65, "+0.2": 3.54}, "conductivity_over_the_bulk's_if_all_states_had_one_lifetime": 7.48}, "[100]": {"in_quanta_of_2e2_over_h_per_nm_of_width": 4.52, "per_area_of_the_cross_section_per_fOhm_m2": 0.299, "the_bulk's_per_fOhm_m2": 0.0381, "over_the_bulk's": 7.84, "over_the_bare_film's": 1.12, "quanta_with_the_chemical_potential_shifted_by_eV": {"-0.2": 6.26, "-0.1": 5.28, "+0.1": 3.84, "+0.2": 3.55}, "conductivity_over_the_bulk's_if_all_states_had_one_lifetime": 7.99}}, "density_of_states_at_the_chemical_potential_per_eV_and_atom_of_the_conductor": 0.238, "the_bulk's_density_of_states": 0.0314, "mean_of_the_two_faces'_work_functions_eV": 5.21, "adsorption_energy_eV_per_atom": -4.77}, "PBEsol": {"lengths_scaled_by": 0.994, "ballistic_conductance_along": {"[010]": {"in_quanta_of_2e2_over_h_per_nm_of_width": 4.93, "per_area_of_the_cross_section_per_fOhm_m2": 0.328, "the_bulk's_per_fOhm_m2": 0.0376, "over_the_bulk's": 8.73, "over_the_bare_film's": 0.872, "quanta_with_the_chemical_potential_shifted_by_eV": {"-0.2": 6.87, "-0.1": 5.9, "+0.1": 4.03, "+0.2": 3.93}, "conductivity_over_the_bulk's_if_all_states_had_one_lifetime": 8.61}, "[100]": {"in_quanta_of_2e2_over_h_per_nm_of_width": 4.74, "per_area_of_the_cross_section_per_fOhm_m2": 0.315, "the_bulk's_per_fOhm_m2": 0.0376, "over_the_bulk's": 8.39, "over_the_bare_film's": 0.692, "quanta_with_the_chemical_potential_shifted_by_eV": {"-0.2": 6.55, "-0.1": 5.82, "+0.1": 3.67, "+0.2": 3.59}, "conductivity_over_the_bulk's_if_all_states_had_one_lifetime": 7.93}}, "density_of_states_at_the_chemical_potential_per_eV_and_atom_of_the_conductor": 0.278, "the_bulk's_density_of_states": 0.0321, "mean_of_the_two_faces'_work_functions_eV": 5.11, "adsorption_energy_eV_per_atom": -4.77}, "RPBE": {"lengths_scaled_by": 1.0099, "ballistic_conductance_along": {"[010]": {"in_quanta_of_2e2_over_h_per_nm_of_width": 4.61, "per_area_of_the_cross_section_per_fOhm_m2": 0.302, "the_bulk's_per_fOhm_m2": 0.0378, "over_the_bulk's": 8.0, "over_the_bare_film's": 1.14, "quanta_with_the_chemical_potential_shifted_by_eV": {"-0.2": 6.45, "-0.1": 5.48, "+0.1": 3.78, "+0.2": 3.58}, "conductivity_over_the_bulk's_if_all_states_had_one_lifetime": 8.0}, "[100]": {"in_quanta_of_2e2_over_h_per_nm_of_width": 4.48, "per_area_of_the_cross_section_per_fOhm_m2": 0.294, "the_bulk's_per_fOhm_m2": 0.0378, "over_the_bulk's": 7.77, "over_the_bare_film's": 0.877, "quanta_with_the_chemical_potential_shifted_by_eV": {"-0.2": 6.4, "-0.1": 5.46, "+0.1": 3.6, "+0.2": 3.53}, "conductivity_over_the_bulk's_if_all_states_had_one_lifetime": 7.7}}, "density_of_states_at_the_chemical_potential_per_eV_and_atom_of_the_conductor": 0.267, "the_bulk's_density_of_states": 0.0355, "mean_of_the_two_faces'_work_functions_eV": 4.97, "adsorption_energy_eV_per_atom": -4.34}, "PBEsol+SOC": {"lengths_scaled_by": 0.994, "ballistic_conductance_along": {"[010]": {"in_quanta_of_2e2_over_h_per_nm_of_width": 5.01, "per_area_of_the_cross_section_per_fOhm_m2": 0.333, "the_bulk's_per_fOhm_m2": 0.0291, "over_the_bulk's": 11.5, "quanta_with_the_chemical_potential_shifted_by_eV": {"-0.2": 6.35, "-0.1": 5.84, "+0.1": 4.06, "+0.2": 3.93}, "conductivity_over_the_bulk's_if_all_states_had_one_lifetime": 15.2}, "[100]": {"in_quanta_of_2e2_over_h_per_nm_of_width": 4.57, "per_area_of_the_cross_section_per_fOhm_m2": 0.304, "the_bulk's_per_fOhm_m2": 0.0291, "over_the_bulk's": 10.5, "quanta_with_the_chemical_potential_shifted_by_eV": {"-0.2": 6.03, "-0.1": 5.45, "+0.1": 3.69, "+0.2": 3.64}, "conductivity_over_the_bulk's_if_all_states_had_one_lifetime": 12.7}}, "density_of_states_at_the_chemical_potential_per_eV_and_atom_of_the_conductor": 0.298, "the_bulk's_density_of_states": 0.038}}, "agreement_on_the_conductance_per_area": {"[010]": {"range_across_methods_as_percent_of_their_mean": 12, "it_is": "above the bulk's in every method"}, "[100]": {"range_across_methods_as_percent_of_their_mean": 7, "it_is": "above the bulk's in every method"}}, "inside_the_film": {"about": "In r²SCAN. The shares of the conductance along [010] weigh each state by its projections on the atoms' spheres, which favour d orbitals.", "layers": 8, "spacings_of_the_top_layers_in_the_bulk_and_here_A": [[0.968, 1.205], [1.962, 1.904], [0.968, 0.999]], "the_cover": {"atoms_per_nm2": 8.4, "height_over_the_conductor's_highest_atom_A": 1.0, "bonds_within_1.25_times_its_shortest_A": {"Ta": [1.99, 1.99]}, "percent_of_the_conductance": 2.9}, "percent_of_the_conductance_by_layer_from_the_top": [["Ta", 48.7], ["As", 3.6], ["Ta", 11.3], ["As", 1.6], ["Ta", 7.3], ["As", 2.1], ["Ta", 10.0], ["As", 12.5]]}, "structure_in_r²SCAN": {"repeat_A": [[3.4446, 0.0, 0.0], [0.0, 3.4446, 0.0]], "currents'_directions": {"[010]": [1.0, 0.0, 0.0], "[100]": [0.0, -1.0, 0.0]}, "atoms_A": [["As", 0.111, 1.728, 7.328], ["Ta", 1.833, 0.006, 8.378], ["As", 0.111, 0.006, 10.341], ["Ta", 1.833, 1.728, 11.337], ["As", 1.833, 0.006, 13.296], ["Ta", 0.111, 1.728, 14.295], ["As", 1.833, 1.728, 16.199], ["Ta", 0.111, 0.006, 17.403], ["O", 0.111, 1.728, 18.401]]}, "notes_on_the_results": {"doubts": ["Of the bare film. A start with moments didn't settle or gave no result, so a lower magnetic state may be missed.", "Of the bare film. It has moments in r²SCAN, unlike the bulk in these runs. r²SCAN tends to overestimate a metal's moments, so they may be too large or spurious."]}, "run_times": ["r²SCAN relaxation of a bulk crystal, in VASP, 2 runs (4 atoms): 40 to 210 s each on 16 vCPUs (AMD EPYC, Intel Xeon).", "r²SCAN bands of a bulk crystal, in VASP (4 atoms): 4,502 s on 32 vCPUs (Intel Xeon).", "PBEsol relaxation of a bulk crystal, in VASP, 2 runs (4 atoms): 20 to 116 s each on 16 vCPUs (AMD EPYC).", "PBEsol bands of a bulk crystal, in VASP (4 atoms): 2,964 s on 32 vCPUs (AMD EPYC).", "RPBE relaxation of a bulk crystal, in VASP, 2 runs (4 atoms): 23 to 119 s each on 16 vCPUs (AMD EPYC).", "RPBE bands of a bulk crystal, in VASP (4 atoms): 3,345 s on 32 vCPUs (AMD EPYC).", "PBEsol bands with spin–orbit coupling of a bulk crystal, in VASP (4 atoms): 20,873 s on 32 vCPUs (Intel Xeon).", "PBEsol relaxation of a film, in VASP, 9 runs (8 to 9 atoms): 62 to 1,208 s each on 16 vCPUs (AMD EPYC, Intel Xeon).", "r²SCAN relaxation of a film, in VASP, 3 runs (8 to 9 atoms): 398 to 632 s each on 16 vCPUs (AMD EPYC, Intel Xeon).", "r²SCAN single point of a film, in VASP, 7 runs (8 to 9 atoms): 452 to 7,463 s each on 16 vCPUs (AMD EPYC).", "r²SCAN bands of a film, in VASP, 2 runs (8 to 9 atoms): 2,835 to 4,461 s each on 16 vCPUs (AMD EPYC).", "r²SCAN single point of a bulk crystal, in VASP (4 atoms): 140 s on 16 vCPUs (AMD EPYC).", "PBEsol bands of a film, in VASP, 2 runs (8 to 9 atoms): 954 to 1,157 s each on 16 vCPUs (AMD EPYC).", "PBEsol single point of a film, in VASP, 2 runs (8 atoms): 266 to 272 s each on 16 vCPUs (AMD EPYC, Intel Xeon).", "PBEsol single point of a bulk crystal, in VASP (4 atoms): 45 s on 16 vCPUs (Intel Xeon).", "RPBE bands of a film, in VASP, 2 runs (8 to 9 atoms): 1,024 to 1,796 s each on 16 vCPUs (AMD EPYC, Intel Xeon).", "RPBE single point of a film, in VASP, 2 runs (8 atoms): 179 to 280 s each on 16 vCPUs (AMD EPYC, Intel Xeon).", "RPBE single point of a bulk crystal, in VASP (4 atoms): 52 s on 16 vCPUs (AMD EPYC).", "r²SCAN relaxation of a molecule, in VASP, 2 runs (2 atoms): 24 to 63 s each on 16 vCPUs (AMD EPYC).", "r²SCAN single point of a molecule, in VASP (2 atoms): 34 s on 16 vCPUs (AMD EPYC).", "PBEsol relaxation of a molecule, in VASP, 2 runs (2 atoms): 14 to 30 s each on 16 vCPUs (AMD EPYC).", "PBEsol single point of a molecule, in VASP (2 atoms): 14 s on 16 vCPUs (AMD EPYC).", "RPBE relaxation of a molecule, in VASP, 2 runs (2 atoms): 17 to 28 s each on 16 vCPUs (AMD EPYC).", "RPBE single point of a molecule, in VASP (2 atoms): 13 s on 16 vCPUs (AMD EPYC).", "PBEsol bands with spin–orbit coupling of a film, in VASP (9 atoms): 8,222 s on 16 vCPUs (Intel Xeon)."]}